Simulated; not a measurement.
{"formula": "FrTiI3", "space_group": "C2/m", "property": "magnetic ground state among collinear orders", "method": {"name": "r²SCAN+U+rVV10 (U = 1.4 eV on Ti)", "program": "dft", "known_error": "On oxides and halides with a U in our tests, it told rightly whether a magnet has a net moment or is an antiferromagnet in 158 of 184, missed measured ordered moments by 0.3 μB on average, and gave an order to 10 of 11 that really have none."}, "notes": ["The moments are spins alone, and a site's is that within a sphere whose radius is about 0.4 of its atom's shortest bond.", "A label such as Ti1 counts that element's sites, in the structure's order.", "The values with spin–orbit coupling rest on a further run, with no atom moved and the spins started along c. All the others leave it out.", "The crystal's structure is within 0.1 Å of space group P6_3/mmc.", "Nearly all the compounds of Fr from which the hull is built are copies of like elements' compounds, so a missing competing phase is likelier than usual.", "In our tests on five chlorides and bromides, the gap in r²SCAN with a U was up to 1.5 eV too narrow.", "With a U, an order of the d orbitals can distort a crystal far more than it really does."], "caution": "Some of these results are doubtful; see the notes after them.", "values": {"magnetic_order": "antiferromagnetic", "kind_of_order_is_decided_in_this_method": false, "net_moment_μB_per_formula_unit": 0.0, "site_moments_μB": {"Ti1": [1.73, -1.73], "Ti2": [1.66, -1.66]}, "with_spin_orbit": {"sizes_of_spin_moments_μB": {"Ti": 1.69}}, "without_it_on_the_same_k_points": {"sizes_of_spin_moments_μB": {"Ti": 1.69}}, "list_of_orders": [{"order": "the ground state's order (spins opposed in none of the Ti1–Ti2 pairs at 3.47 Å, none of the Ti2–Ti2 pairs at 6.94 Å and 2/3 of the Ti1–Ti1 pairs at 8.23 Å)", "energy_meV_per_magnetic_atom": -0.5}, {"order": "parallel spins", "energy_meV_per_magnetic_atom": 0}, {"order": "spins opposed in half of the Ti1–Ti2 pairs at 3.47 Å, all of the Ti2–Ti2 pairs at 6.94 Å and 2/3 of the Ti1–Ti1 pairs at 8.23 Å", "energy_meV_per_magnetic_atom": 4.3}, {"order": "spins opposed in all of the Ti1–Ti2 pairs at 3.47 Å, none of the Ti2–Ti2 pairs at 6.94 Å and 2/3 of the Ti1–Ti1 pairs at 8.23 Å", "energy_meV_per_magnetic_atom": 14.2}]}, "structure": {"cell": {"a": 14.255, "b": 8.222, "c": 6.936, "beta": 90.25}, "sites": [["Fr", "4i", 0.3328, 0, 0.2506], ["Ti", "2a", 0, 0, 0], ["Ti", "2c", 0, 0, 0.5], ["I", "4i", 0.1659, 0, 0.7522], ["I", "8j", 0.082, 0.2494, 0.2522]], "relaxed_in": "r²SCAN+U+rVV10 (U = 1.4 eV on Ti)", "starting_structure": "a guess, made by putting other elements into another crystal's structure, with its cell estimated from like compounds, by learned potentials and a fit to DFT's volumes"}, "ground_state": {"method": "r²SCAN+U+rVV10", "program": "dft", "energy_above_hull_meV_per_atom": 0}, "notes_on_the_results": {"notes": ["By their coarse meshes of k-points, the list's energies can be several meV off.", "The crystal's relaxation began in space group P6_3/mmc with 10 atoms in the primitive cell, and didn't keep that symmetry.", "The magnetic order is undecided, since the lowest states are too close to rank with confidence. One of them has a net moment of 2.0 μB per formula unit, and the values are for another. Spins are parallel out to 6.94 Å, and opposed in 2/3 of the Ti1–Ti1 pairs at 8.23 Å and in 2/3 of the Ti2–Ti2 pairs at 8.23 Å. The spins form alternating (110) layers, 7.1 Å apart. In the usual hexagonal axes of the undistorted crystal, they are (100) layers.", "This is the lowest state found from 16 collinear starts. The list's distances and energies, per Ti, are from rougher runs with fewer k-points, on the structure relaxed from parallel spins. With the full k-points, and relaxed only where that promised a gain, this state lies 0.5 meV per Ti below parallel spins. Relaxing this order promised next to no gain, so its structure is the one to which the parallel start relaxed. The gap depends on the order: in r²SCAN+U+rVV10 and on the same k-points, another state, with a net moment of 2.0 μB per formula unit, has a gap that is 0.13 eV narrower. The list leaves out further states, from +4.9 up.", "The electrons with a U may settle in several states, and this is the lowest that a search found in this cell. The orbitals with a U have less symmetry than the starting structure, and the atoms were free to follow. A run that starts from free atoms' orbitals, with high parallel spins, ends instead in a metal. That lies 71 meV per atom above the lowest state that a search of the orbitals finds, with both on a starting guess that a learned potential had relaxed and DFT hadn't."]}}